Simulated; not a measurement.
{"series": "Capture at the levels of Zr_Al–N_i in wurtzite AlN", "what_changes": "the charge", "about": "These values are gathered from the members' own records, and the series may have further members that aren't given here. A pair of members is compared in the methods that have both. The methods disagree on it if two put it in opposite orders, each by more than any stated margin, and it's otherwise too close to tell if one is within that margin. Signs are counted likewise. A percentage is null where the mean size is within the margin. Agreement between methods doesn't show that they're right.", "quantities": [{"quantity": "the level above the valence band, in eV", "methods_and_checks": ["DFT, in supercells of 120 to 224 sites, with the screened hybrid HSE06, r²SCAN with 1/ε∞ of exact exchange (DD-r²SCAN), the middle-range hybrid HISS and plain r²SCAN. Each has its own band edges and its own curves, along the line between the two charges' minima. A small v is a vacancy. HSE06's levels passed their lab check, missing 55 measured ones, mostly in Si, Ge and GaN, by 0.13 eV on average (10% of the gap), while HISS's and r²SCAN's failed it. HSE06's differences within a host missed by 0.14 eV, nearly their own mean size, its only three in oxides were about 0.4 eV too shallow, and no gate oxide or silicon nitride was checked."], "members": [{"member": "(+2/+1)", "note": "Its own record has further notes."}, {"member": "(+1/0)", "note": "Its own record has further notes.", "HSE06": 1.88, "DD-r²SCAN": 2.4, "HISS": 2.34, "r²SCAN": 1.34}, {"member": "(0/-1)", "note": "-1 is never the stable charge. Its own record has further notes."}]}, {"quantity": "the mean of the two charges' relaxation energies, in eV"}, {"quantity": "the classical barrier to capturing a hole, in eV, where the level is in the gap and the curves give one under 2.5", "methods_and_checks": ["DFT, in supercells of 120 to 224 sites, with the screened hybrid HSE06, r²SCAN with 1/ε∞ of exact exchange (DD-r²SCAN), the middle-range hybrid HISS and plain r²SCAN. Each has its own band edges and its own curves, along the line between the two charges' minima. A small v is a vacancy. These missed their lab check: half of 16 in HSE06 were 0.12 to 2.3 eV where the measured activation energy is under 0.09, so a high one doesn't show that the real capture is slow."], "members": [{"member": "(+2/+1)", "note": "Its own record has further notes.", "DD-r²SCAN": 0.0, "HISS": 0.0}, {"member": "(+1/0)", "note": "Its own record has further notes.", "r²SCAN": 0.08}, {"member": "(0/-1)", "note": "-1 is never the stable charge. Its own record has further notes. HSE06's is over 2.5."}]}]}